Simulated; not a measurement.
{"formula": "NH4H2PO2", "space_group": "Cmme", "property": "orbital make-up of the electronic states", "method": {"name": "r²SCAN+rVV10, with Löwdin's projections of the states", "program": "our DFT code", "known_error": "In our tests on 61 crystals, our DFT code and VASP agreed within 0.05 eV on a centre and 1 point on a share nine times in ten, but another choice of orbitals often changes a share by 10 to 60% of itself, and typically moves a centre by 0.1 eV, or by 0.3 for an early metal's d and 0.7 for a metal's p."}, "notes": ["Our DFT code projects the states on free atoms' orbitals, made orthogonal by Löwdin's method, and our own script averages over energy, so counts and shares are approximate.", "A shell's centre is the mean energy of the middle 80% of its filled states, over all its element's atoms, and its marks are the means around their 10% and 90% points. Its count includes its share of the bonds, so a formally empty shell has one too.", "What a shell has below the lowest energy that is counted, as in the 2s bands of N, O and F, is left out, so its count can be short.", "Energies are from the valence-band top, and states are counted down to −12 eV. A shell may have gaps between its marks, so its centre is a mean and needn't be a level. Weight in a distant band can pull a mark far out, and the centre too.", "The shares of the highest filled and the lowest empty state are means over any states that are degenerate with them. Those within 0.3 eV can differ, since a flatter band nearby can outweigh that state.", "The rest of the states lies in shells that aren't named, such as most elements' outer s, or in no orbital, as between the atoms.", "The remaining notes are on the crystal's structure and ground state.", "In a crystal of molecules, the gap in r²SCAN+rVV10 was typically 35 to 45% narrower than by G₀W₀ in our tests."], "values": {"filled_shells": {"N 2p": {"electrons_per_atom": 4.3, "centre_eV": -6.61, "lower_mark_eV": -7.3, "upper_mark_eV": -3.7}, "H 1s": {"electrons_per_atom": 0.7, "centre_eV": -5.55, "lower_mark_eV": -8.4, "upper_mark_eV": -0.7}, "P 3p": {"electrons_per_atom": 1.9, "centre_eV": -4.87, "lower_mark_eV": -7.9, "upper_mark_eV": -3.3}, "O 2p": {"electrons_per_atom": 5.0, "centre_eV": -2.05, "lower_mark_eV": -5.5, "upper_mark_eV": -0.6}}, "shares_within_0.3_eV_of_the_valence_band_top_percent": {"O 2p": 62, "H 1s": 30, "N 2p": 3, "P 3p": 2, "the rest": 4}, "shares_within_0.3_eV_of_the_conduction_band_bottom_percent": {"P 3p": 38, "H 1s": 22, "O 2p": 6, "the rest": 33}, "shares_of_the_highest_filled_state_percent": {"O 2p": 63, "H 1s": 29, "N 2p": 3, "P 3p": 2, "the rest": 3}, "shares_of_the_lowest_empty_state_percent": {"P 3p": 39, "H 1s": 22, "O 2p": 5, "the rest": 34}}, "structure": {"cell": {"a": 7.32, "b": 11.461, "c": 3.851}, "sites": [["N", "4a", 0.25, 0, 0], ["H", "8n", 0.1514, 0.25, 0.1995], ["H", "16o", 0.1676, 0.0522, 0.8453], ["P", "4g", 0, 0.25, 0.4266], ["O", "8m", 0, 0.1361, 0.6242]], "relaxed_in": "r²SCAN+rVV10", "starting_structure": "a measured one from the Crystallography Open Database"}, "ground_state": {"method": "r²SCAN+rVV10", "program": "our DFT code", "energy_above_hull_meV_per_atom": 21, "magnetic_order": "none"}, "notes_on_the_results": {"notes": ["The remaining notes are on the crystal's structure and ground state.", "Its volume ends 5% smaller than in the measured structure from which it began. The calculation leaves out thermal and zero-point expansion."]}, "run_times": {"this_property": ["Our DFT code, r²SCAN+rVV10 single point with density of states (20 atoms, 112 k-points, 1,215-point k-mesh for the density of states): 13 s on 16 vCPUs (AMD EPYC)."]}}